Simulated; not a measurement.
{"fragment": "CH2NH2", "formula": "CH4N", "face": "TiN(100)", "about": "Part of a network of reactions for the thermal atomic layer deposition of TiN on itself. The slab was cut from the crystal at rev-vdW-DF2's lattice (a = 4.230 Å), and is 6.4 Å thick, with its lowest 50% of atoms held and N and Ti outermost. In rev-vdW-DF2 it had the lowest surface energy of 6 endings with the film's own formula, of 6 low-index faces that aren't polar, each in its smallest cell. In rev-vdW-DF2's tests of this slab with Cl, CO and an adatom, a finer k-mesh than the energies' moved an energy of adsorption by up to 0.03 eV (1.4%), a wider cell (where the site was the same) by 0.010 eV (0.5%), and more held layers by 0.12 eV (6.2%), where the percentages are of those energies' mean size. Its low work function can bring the program's warning of density in the vacuum, but 7.5 Å more vacuum moved the energies of NH₃, NH₂ and Br by under 0.001 eV (0.1% of their binding). Vibrations are taken on a rigid slab, so by the reduced mass the stretch of a bond to one of its N, other than H's, can be a quarter or more too low.", "method": "Plane-wave PAW DFT. rev-vdW-DF2 made the structures and vibrations, from starts that learned potentials proposed, and r²SCAN+rVV10, optB88-vdW and RPBE are single points on those structures. optB88-vdW is close kin to rev-vdW-DF2, so their agreement shows little, and RPBE has no dispersion, so it binds large fragments too weakly. A star marks what is adsorbed. Each fragment is alone in its cell on a clean face, where a film that grows is crowded and rough. Energies are electronic, with no zero-point energy unless they say so. The slab is Ti48N48, with its lowest 48 atoms held, in a cell of 1.07 nm² by 22.5 Å, with a dipole correction. Its k-mesh is 2×2 shifted for structures and 3×3 for energies, which are extrapolated from a Gaussian smearing of 0.2 eV. Each energy had a search for lower electronic states. rev-vdW-DF2's also tested for a magnet, and the other methods have spin only where it found one. Free molecules and solids were relaxed in rev-vdW-DF2 too, in cells and meshes of their own, and each method has one cutoff for them and the slab. Atoms count as bonded within 1.22 times the sum of their covalent radii plus 0.1 Å, and hollows of different stacking aren't told apart. Wavenumbers are with the slab held still, so by the reduced mass the stretch of a bond to one of its atoms is too low, by up to about half where that atom is much the lighter.", "search": "The learned potential PET-MAD relaxed 40 starts, which were made by docking it at random sites. It then tried 16 changes to the lowest. Another learned potential relaxed 96 more starts. DFT relaxed 2 of the proposed structures.", "known_errors": ["Against 9 binding energies of H, O and small molecules on Ru, Rh and Ir, derived from measurements, the mean absolute error was 0.33 eV (29% of the mean size) in rev-vdW-DF2, 0.49 (43%) in r²SCAN+rVV10, 0.33 (29%) in optB88-vdW and 0.29 (25%) in RPBE. In rev-vdW-DF2, all of them were too strong. RPBE's error is mostly that of NH₃ and two alkanes, which it binds too weakly or not at all. In rev-vdW-DF2, 7 differences between them of over 0.2 eV (0.61 on average) were 25% off, and 100% had the right sign. So rev-vdW-DF2 missed our pass mark (0.2 eV and 25%, with differences under 50% off and 85% right in sign). Trends between faces are barely tested. No measured case had a halogen, a precursor or a large ligand, or was on Mo or a compound.", "A random 75 early fragments were searched again, about three times as hard and from another seed. In rev-vdW-DF2 that found a state over 0.1 eV lower (3% of a mean formation energy) in 6 of them, by at most 0.8 eV. The larger ones among them had had about 50 to 65 starts on PET-MAD, where later ones have 112."], "formation_energy_eV": {"reaction": "CH4(g) + NH3(g) → CH2NH2* + 1.5 H2(g)", "rev-vdW-DF2": 0.86, "r²SCAN+rVV10": 0.81, "optB88-vdW": 0.75, "RPBE": 1.65, "range": "0.90 eV, 88% of their mean size (0.11 eV without RPBE)", "signs": "agree"}, "in_rev-vdW-DF2": {"bonded": "C to 1 Ti; N to 1 Ti", "bonds_to_the_slab_Å": {"C1–Ti(s)": [2.24], "N4–Ti(s)": [2.27]}, "own_bonds_Å": {"C1–H2": 1.1, "C1–H3": 1.1, "C1–N4": 1.52, "N4–H5": 1.02, "N4–H6": 1.02}, "bader_charge_e": -0.48, "bader_charges_e": {"C1": -0.07, "H2": -0.04, "H3": -0.04, "N4": -1.01, "H5": 0.34, "H6": 0.34}, "work_function_eV": {"clean": 3.17, "with_it": 3.01}, "d_band_centre_of_the_bonded_atoms_when_clean_eV": 0.79, "largest_move_of_a_slab_atom_Å": 0.19, "wavenumbers_cm-1": "44i 137 185 329 425 463 501 858 1005 1022 1084 1257 1400 1558 2905 2961 3343 3419", "structure_Å": "C1 0.00 0.00 2.16; H2 -0.22 -0.93 2.72; H3 0.77 0.55 2.72; N4 -1.27 0.85 2.12; H5 -2.02 0.38 2.63; H6 -1.11 1.73 2.62; Ti(s) 0.62 -0.41 0.04; Ti(s) -1.85 1.23 -0.04"}, "run_times": ["a search for a fragment's poses with the learned potential PET-MAD (102 atoms): 81 s on 16 vCPUs (AMD EPYC).", "relaxations with a learned potential, and not DFT (102 atoms): 17 s on one shared H100.", "rev-vdW-DF2 relaxation of a slab, 3 runs (96 to 102 atoms): 72 to 358 s each on 16 vCPUs (Intel Xeon).", "rev-vdW-DF2 single point on a slab, with a search for lower electronic states, 3 runs (96 to 102 atoms): 50 to 699 s each on 16 vCPUs (AMD EPYC, Intel Xeon).", "r²SCAN+rVV10 single point on a slab, with a search for lower electronic states, 2 runs (96 to 102 atoms): 131 to 497 s each on 16 vCPUs (AMD EPYC, Intel Xeon).", "optB88-vdW single point on a slab, with a search for lower electronic states, 2 runs (96 to 102 atoms): 54 to 105 s each on 16 vCPUs (AMD EPYC, Intel Xeon).", "RPBE single point on a slab, with a search for lower electronic states, 2 runs (96 to 102 atoms): 39 to 47 s each on 16 vCPUs (AMD EPYC, Intel Xeon).", "rev-vdW-DF2 force constants of an adsorbate by finite differences in the DFT code (102 atoms): 1,196 s on 16 vCPUs (Intel Xeon)."]}